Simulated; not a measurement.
{"series": "Permittivity and gap: perovskite ATiO₃ with 4 Na for A and 4 Ta for Ti in 8 formula units, with its cations in a quasi-random order, stress-free", "what_changes": "A", "about": "These values are gathered from the members' own records, and the series may have further members that aren't given here. A pair of members is compared in the methods that have both. The methods disagree on it if two put it in opposite orders, each by more than any stated margin, and it's otherwise too close to tell if one is within that margin. Signs are counted likewise. A percentage is null where the mean size is within the margin. Agreement between methods doesn't show that they're right.", "quantities": [{"quantity": "1000 over the mean static permittivity", "methods_and_checks": [{"for": ["Ba"], "about": "DFT in VASP at 0 K, in small ordered cells, from structures that the learned potential PET-MAD proposed. Each functional has its own relaxations. A ferroelectric cell's permittivity is that of one frozen domain. So a dopant or strain that makes it more polar can lower it here, and yet raise it at room temperature, by bringing the Curie point nearer. No such permittivity has a check against measurements. Of the checks against measurements that bear on such cells, r²SCAN+rVV10 passed 2 and missed 3, as the members' records say. It missed the check of changes with doping and alloying. A doped cell is one arrangement in one shape of cell, either of which can decide the sign of a change."}, {"for": ["Ca"], "about": "DFT in VASP at 0 K, in small ordered cells, from structures that the learned potential PET-MAD proposed. Each functional has its own relaxations. A ferroelectric cell's permittivity is that of one frozen domain. So a dopant or strain that makes it more polar can lower it here, and yet raise it at room temperature, by bringing the Curie point nearer. No such permittivity has a check against measurements. Of the checks against measurements that bear on such cells, r²SCAN+rVV10 passed 2 and missed 3, as the members' records say. It missed the check of changes with doping and alloying. A doped cell is one arrangement in one shape of cell, either of which can decide the sign of a change. Undoped CaTiO₃'s permittivity in r²SCAN+rVV10 is about 290 to 590 along its axes, against a measured 170 at room temperature (quoted by Železný and others)."}, {"for": ["Sr"], "about": "DFT in VASP at 0 K, in small ordered cells, from structures that the learned potential PET-MAD proposed. Each functional has its own relaxations. A ferroelectric cell's permittivity is that of one frozen domain. So a dopant or strain that makes it more polar can lower it here, and yet raise it at room temperature, by bringing the Curie point nearer. No such permittivity has a check against measurements. Of the checks against measurements that bear on such cells, r²SCAN+rVV10 passed 2 and missed 3, as the members' records say. It missed the check of changes with doping and alloying. A doped cell is one arrangement in one shape of cell, either of which can decide the sign of a change. Undoped SrTiO₃ is slightly ferroelectric here in r²SCAN+rVV10 and PBEsol, but not in the LDA, so a change that undoes this can raise its permittivity. The real crystal isn't polar even when cold, because of its ions' quantum motion, which is left out here."}], "members": [{"member": "Ba", "note": "As the cell repeats, its added Na and Ta atoms form an endless network of sites under 4 Å apart. By formal charges, its ions' shifts give a polarisation in µC/cm² of 12.1 in r²SCAN+rVV10, 12.8 in PBEsol and 14 in the LDA. Its own record lists a doubt.", "r²SCAN+rVV10": 7.8, "PBEsol": 8.7, "LDA": 9.5}, {"member": "Ca", "note": "As the cell repeats, its added Na and Ta atoms form an endless network of sites under 4 Å apart. By formal charges, its ions' shifts give a polarisation in µC/cm² of 8.3 in r²SCAN+rVV10, 9.2 in PBEsol and 8.8 in the LDA. Its own record lists a doubt.", "PBEsol": 8.0}, {"member": "Sr", "note": "As the cell repeats, its added Na and Ta atoms form an endless network of sites under 4 Å apart. Its own record lists a doubt."}]}, {"quantity": "the permittivity between fields of ±1 MV/cm along the most polarisable axis", "methods_and_checks": ["DFT in VASP at 0 K, in small ordered cells, from structures that the learned potential PET-MAD proposed. Each functional has its own relaxations. Of the checks against measurements that bear on such cells, r²SCAN+rVV10 passed none and missed 1, as the members' records say. A doped cell is one arrangement in one shape of cell, either of which can decide the sign of a change."], "members": [{"member": "Ba", "note": "As the cell repeats, its added Na and Ta atoms form an endless network of sites under 4 Å apart. The field switches it in the LDA. Its own record lists a doubt.", "r²SCAN+rVV10": 115.0, "PBEsol": 113.0, "LDA": 192.0}, {"member": "Ca", "note": "As the cell repeats, its added Na and Ta atoms form an endless network of sites under 4 Å apart. Its own record lists a doubt."}, {"member": "Sr", "note": "As the cell repeats, its added Na and Ta atoms form an endless network of sites under 4 Å apart. Its own record lists a doubt."}]}, {"quantity": "the gap, in eV", "methods_and_checks": ["DFT in VASP at 0 K, in small ordered cells, from structures that the learned potential PET-MAD proposed. Each functional has its own relaxations, but for the hybrids and any G₀W₀, which are on the r²SCAN+rVV10 structures. Of the checks against measurements that bear on such cells, HSE06 passed 1 and missed none, as the members' records say. A doped cell is one arrangement in one shape of cell, either of which can decide the sign of a change."], "members": [{"member": "Ba", "note": "As the cell repeats, its added Na and Ta atoms form an endless network of sites under 4 Å apart. Its own record lists a doubt.", "r²SCAN+rVV10": 2.45, "PBEsol": 2.01, "LDA": 1.98, "HSE06": 3.49, "dielectric-dependent hybrid": 3.63}, {"member": "Ca", "note": "As the cell repeats, its added Na and Ta atoms form an endless network of sites under 4 Å apart. Its own record lists a doubt.", "r²SCAN+rVV10": 2.96, "PBEsol": 2.53, "LDA": 2.56, "HSE06": 4.09, "dielectric-dependent hybrid": 4.19}, {"member": "Sr", "note": "As the cell repeats, its added Na and Ta atoms form an endless network of sites under 4 Å apart. Its own record lists a doubt.", "r²SCAN+rVV10": 2.62, "PBEsol": 2.18, "LDA": 2.17, "HSE06": 3.7, "dielectric-dependent hybrid": 3.84}], "agreement": {"margin": 0.02, "all methods": {"on_each_member's_sign": {"agree": 3, "disagree": 0}, "on_each_pair's_order": {"agree": 3, "disagree": 0}}, "PBEsol against r²SCAN+rVV10": {"on_each_member's_sign": {"agree": 3, "disagree": 0}, "on_each_pair's_order": {"agree": 3, "disagree": 0}, "mean_difference": -0.437, "mean_absolute_difference_as_percent_of_the_mean_size": 16.3, "mean_absolute_difference_in_changes_between_members_as_percent_of_their_mean_size": 2.0}, "LDA against r²SCAN+rVV10": {"on_each_member's_sign": {"agree": 3, "disagree": 0}, "on_each_pair's_order": {"agree": 3, "disagree": 0}, "mean_difference": -0.44, "mean_absolute_difference_as_percent_of_the_mean_size": 16.4, "mean_absolute_difference_in_changes_between_members_as_percent_of_their_mean_size": 13.7}, "HSE06 against r²SCAN+rVV10": {"on_each_member's_sign": {"agree": 3, "disagree": 0}, "on_each_pair's_order": {"agree": 3, "disagree": 0}, "mean_difference": 1.08, "mean_absolute_difference_as_percent_of_the_mean_size": 40.5, "mean_absolute_difference_in_changes_between_members_as_percent_of_their_mean_size": 17.6}, "dielectric-dependent hybrid against r²SCAN+rVV10": {"on_each_member's_sign": {"agree": 3, "disagree": 0}, "on_each_pair's_order": {"agree": 3, "disagree": 0}, "mean_difference": 1.21, "mean_absolute_difference_as_percent_of_the_mean_size": 45.2, "mean_absolute_difference_in_changes_between_members_as_percent_of_their_mean_size": 9.8}}}]}